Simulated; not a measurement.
{"formula": "KLiPdF5", "space_group": "C2/c", "property": "Bader charges", "method": {"name": "r²SCAN, with Bader's analysis of the density", "program": "our DFT code", "known_error": "In our tests on over 100 crystals, our DFT code's and VASP's mean charges of an element differed by 0.01 e in the median, and by about 0.3 e at most, in perchlorates, where our DFT code's match a calculation with all the electrons."}, "notes": ["A Bader charge is not an oxidation state: in a salt it's usually smaller, and in an alloy it also counts how the atoms share the space.", "Our own script averages the atoms' charges, and gives any maximum of the density on a bond between two like atoms of a non-metal or metalloid to those atoms.", "The remaining notes are on the crystal's structure and ground state.", "r²SCAN can choose the wrong magnetic order, or give one to a crystal that really has none."], "caution": "The crystal's structure or ground state is in some doubt; see the notes after the results.", "structure": {"cell": {"a": 7.264, "b": 9.061, "c": 8.096, "beta": 114.59}, "sites": [["K", "4e", 0, 0.0743, 0.25], ["Li", "4e", 0, 0.4551, 0.25], ["Pd", "4c", 0.25, 0.25, 0], ["F", "4e", 0, 0.7901, 0.25], ["F", "8f", 0.0679, 0.3181, 0.107], ["F", "8f", 0.2475, 0.4533, 0.91]], "relaxed_in": "r²SCAN", "starting_structure": "a calculated one from the Alexandria database"}, "values": {"mean_charges_e": {"K": 0.91, "Li": 0.92, "Pd": 1.6, "F": -0.69}, "mean_basin_volumes_Å3": {"K": 19.2, "Li": 3.3, "Pd": 12.2, "F": 16.2}}, "ground_state": {"method": "r²SCAN", "program": "our DFT code", "energy_above_hull_meV_per_atom": 35, "magnetic_order": "antiferromagnetic"}, "notes_on_the_results": {"notes": ["The basins leave out 4% of the cell, where the density is under 0.001 electrons per bohr³.", "The remaining notes are on the crystal's structure and ground state.", "Without a U, the gap in r²SCAN of a compound with moments on an open d shell can be several times too narrow."]}, "run_times": {"this_property": ["Our DFT code, r²SCAN single point with Bader charges (16 atoms, 160 k-points, spin-polarised): 51 s on 16 vCPUs (Intel Xeon)."]}}